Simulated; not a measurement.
{"material": "amorphous SiO₂/largely crystalline HfO₂ with an oxide layer of 75% Ce and 25% Al", "family": "dipole layers between amorphous silica and largely crystalline hafnia", "design": {"dopant": "Al", "codopant": "Ce", "share": 75}, "added_cations_1e14_per_cm2": {"Al": 1.81, "Ce": 5.44}, "method": "Learned potentials made this structure. NEP89 quenched the two films, and PET-MAD relaxed them, and then, with every mass set to 25 u, melted the middle of the stack at 5000 K, held it at 3200 K for 4.5 ps, cooled it to 1400 K in 9 ps and then to 100 K, and relaxed it. r²SCAN at 500 eV (PAW, Γ point, dipole correction) then relaxed it for up to 12 steps, towards 0.12 eV/Å. Atoms tagged 0 stayed where the potentials put them, and those tagged 2 moved as one body. The undoped stacks' and crystalline oxides' values were calculated beforehand in the DFT code, with the same PAW files. A threshold shift is the vacuum step of a blank, which is the same stack with a layer of HfO₂, less this stack's.", "check_against_measurements": "This method missed its check: for six elements, differences between mean shifts were 0.32 V off, where 0.25 was allowed and predicting no change gives 0.44. That supports a large change's direction, and not its size. The other quantities are unchecked. Measured with Al alone, in other stacks: +40 mV for each 10¹⁴/cm² (Suarez-Segovia et al., IEEE Electron Device Letters), and +0.12 V for 0.56 nm of its oxide (Zheng et al., IEEE Transactions on Electron Devices, 2022). No measured shift was compared for Ce.", "limits": "There is no silicon channel, gate metal or fixed charge, and the layer was put at the interface by hand. The potentials have no explicit long-range electrostatics. PET-MAD's energies favour large dipoles more than r²SCAN's do, so it probably exaggerates differences between layers. The slab's free faces can set its gap. The melt's height is fixed by an assumed volume for each oxide, which the added thickness mostly repeats.", "note": "This is one small glass. Its step scatters from glass to glass by 0.6 to 1.2 V, depending on the layer, so only the mean of many is a prediction. A state's shares are as the DFT code divides it among the atoms, and another division would give other shares.", "zero_of_the_shifts": "The blank only adds HfO₂ to HfO₂, which should shift nothing, yet its vacuum step lies 0.26 ± 0.05 V from that of the stack with no layer, for an unknown cause. So the zero of these shifts is unsure by about that much, and those from the blank were mostly more negative than the measured ones.", "threshold_shift_of_all_cells_V": {"mean": -0.369, "standard_error": 0.062, "cells": 121, "mean_from_the_stack_with_no_layer": -0.102}, "r2SCAN": {"vacuum_step_hafnia_less_silica_eV": -1.562, "slab_gap_eV": 1.525, "highest_filled_state_shares": {"Si": 0.01, "O": 0.8, "Hf": 0.0, "Al": 0.02, "Ce": 0.17}, "lowest_empty_state_shares": {"Si": 0.0, "O": 0.04, "Hf": 0.0, "Al": 0.0, "Ce": 0.96}, "threshold_shift_V": 0.144, "largest_force_left_eV_per_angstrom": 0.081, "dopants": {"Al": {"effective_coordination_number": 3.97, "oxygen_bond_angstrom": 1.751, "share_of_its_oxygens_on_Si": 0.38, "share_of_its_oxygens_on_Hf": 0.25}, "Ce": {"effective_coordination_number": 5.13, "oxygen_bond_angstrom": 2.222, "share_of_its_oxygens_on_Si": 0.24, "share_of_its_oxygens_on_Hf": 0.6}}, "Si_O_Si_bridges": 43, "oxygens_on_one_Si": 10, "O_O_bonds": 0}, "structure_from_the_learned_potentials": {"cell_angstrom": [10.5, 10.5, 29.0], "elements": "Si O O Si Si Si Si O O Si Si O Si O O O O O O Si O O Si O O O O Si O Si O Si O O O O O O Si O O O Si O Si O Si Si O Si O Si Si O O Si O O O O O O O Si O Si O O O O O O O O O Hf Hf Hf O O O Hf O Hf O Hf O Hf Hf Hf O O O Hf O O Hf Hf O O Hf Hf O O O Hf O O Hf O O Hf O O O O O Hf Hf O O Hf O O Hf O O Hf Hf O O O O O O O O O O O Hf O O O O O O Al O Ce O O Ce Ce O O O O O O O O Ce Ce O Ce Al", "tags": "00011000001101010111011001100101111101110100111110001101111001001010101012121222221222212211211211212121112211121121212211221222211121121121112211111111111111111111111", "positions_angstrom": [[0.76, 0.581, 5.745], [4.452, 4.374, 7.911], [8.65, 3.185, 6.634], [3.783, 3.381, 12.03], [9.759, 4.831, 10.356], [4.683, 7.5, 6.444], [5.706, 1.906, 5.837], [0.191, 9.733, 6.451], [2.17, 0.05, 5.092], [8.631, 1.666, 6.045], [6.433, 7.291, 10.339], [7.261, 8.668, 10.433], [9.533, 9.768, 7.594], [7.431, 5.065, 13.796], [4.379, 6.017, 5.831], [0.356, 4.002, 11.124], [1.183, 1.844, 6.67], [1.105, 0.308, 10.768], [8.335, 4.702, 11.183], [4.784, 0.564, 12.508], [5.341, 3.475, 5.572], [5.998, 0.084, 9.28], [7.913, 5.682, 12.398], [3.704, 10.429, 7.347], [3.813, 7.754, 7.8], [4.835, 7.476, 10.227], [10.147, 6.446, 10.312], [9.352, 4.511, 7.238], [2.787, 3.875, 5.934], [10.287, 7.307, 11.679], [4.206, 8.718, 5.454], [0.526, 5.367, 15.241], [10.288, 9.762, 8.978], [5.502, 6.437, 14.97], [4.776, 0.007, 14.026], [5.172, 8.709, 16.264], [7.197, 1.58, 5.294], [8.572, 0.375, 10.57], [3.243, 4.377, 9.064], [6.648, 6.584, 11.791], [8.646, 0.603, 7.287], [3.817, 3.783, 10.442], [1.56, 3.396, 6.881], [2.054, 3.38, 8.426], [3.462, 7.466, 9.345], [1.459, 6.726, 14.88], [1.876, 7.769, 13.67], [2.649, 10.329, 10.439], [2.615, 8.771, 9.866], [7.62, 7.162, 7.593], [9.89, 1.242, 5.051], [4.726, 0.668, 8.377], [7.033, 10.257, 10.509], [2.391, 2.815, 12.521], [8.622, 8.436, 7.59], [10.094, 10.163, 10.514], [7.07, 6.607, 9.025], [3.548, 0.879, 9.526], [4.873, 2.157, 12.32], [9.582, 4.357, 8.834], [0.354, 4.46, 6.602], [9.98, 8.889, 11.496], [4.675, 0.869, 5.117], [4.265, 4.461, 6.286], [6.784, 4.747, 16.392], [3.661, 10.243, 5.722], [2.813, 5.957, 9.358], [8.454, 5.859, 7.009], [1.28, 7.153, 12.291], [5.608, 1.663, 7.454], [6.211, 10.48, 11.908], [6.298, 7.531, 6.706], [10.21, 5.103, 20.314], [6.652, 1.582, 23.946], [10.22, 8.631, 20.324], [5.214, 1.581, 22.42], [6.082, 1.654, 18.38], [10.47, 5.076, 22.416], [6.327, 10.33, 22.134], [9.097, 5.075, 23.884], [3.801, 6.836, 21.941], [10.464, 1.581, 22.418], [4.97, 3.464, 18.355], [5.212, 8.582, 22.426], [3.799, 10.334, 21.938], [7.8, 10.33, 23.518], [9.059, 3.321, 21.933], [3.677, 6.787, 19.832], [7.802, 6.829, 23.519], [7.803, 3.326, 23.516], [9.636, 1.426, 16.394], [7.478, 7.067, 17.531], [3.841, 8.586, 23.898], [1.013, 5.054, 18.613], [7.762, 5.254, 19.732], [9.052, 6.831, 21.934], [3.668, 10.176, 19.88], [8.832, 10.3, 19.818], [1.4, 8.581, 23.946], [10.393, 6.903, 18.372], [2.55, 6.831, 23.523], [8.806, 3.258, 19.789], [6.336, 3.329, 22.125], [10.116, 1.546, 20.161], [2.143, 3.155, 18.686], [3.692, 3.515, 19.866], [1.086, 3.329, 22.125], [6.658, 5.077, 23.946], [7.71, 6.4, 15.572], [9.361, 9.586, 15.309], [5.015, 6.747, 18.229], [2.552, 3.329, 23.52], [7.453, 10.336, 17.764], [4.934, 10.285, 18.334], [1.079, 6.831, 22.132], [5.011, 8.533, 20.19], [1.077, 10.332, 22.132], [8.981, 6.911, 19.786], [2.548, 10.332, 23.522], [9.093, 8.581, 23.889], [7.681, 8.546, 19.719], [6.194, 8.557, 18.219], [3.843, 1.581, 23.895], [3.808, 3.327, 21.937], [6.346, 5.006, 18.345], [6.328, 6.832, 22.135], [1.406, 5.078, 23.946], [10.464, 8.582, 22.418], [5.219, 5.078, 22.422], [10.071, 3.563, 18.3], [5.303, 1.62, 16.465], [10.054, 9.958, 18.118], [9.049, 10.332, 21.932], [5.026, 5.126, 20.284], [2.383, 6.694, 18.2], [6.653, 8.58, 23.949], [2.149, 0.157, 18.703], [4.649, 1.593, 20.171], [1.4, 1.584, 23.947], [7.445, 8.061, 14.433], [1.196, 8.571, 18.426], [9.568, 5.946, 15.597], [3.846, 5.08, 23.891], [9.093, 1.576, 23.891], [1.425, 9.283, 13.852], [7.416, 3.182, 18.325], [3.491, 7.719, 13.846], [8.908, 10.357, 16.767], [1.906, 1.117, 15.943], [0.186, 0.447, 14.424], [10.317, 1.827, 13.019], [7.538, 1.359, 19.953], [5.61, 8.266, 13.798], [5.388, 4.119, 14.801], [3.896, 4.75, 16.016], [1.221, 4.841, 16.598], [4.384, 4.553, 12.971], [9.171, 6.69, 12.686], [0.526, 4.369, 14.016], [2.467, 5.158, 20.138], [3.523, 10.316, 11.808], [2.467, 8.483, 19.999], [0.759, 1.737, 17.785], [3.542, 6.827, 16.222], [2.408, 8.804, 16.789], [3.833, 0.088, 16.185], [0.728, 3.3, 12.664]]}, "structure_after_r2SCAN": {"cell_angstrom": [10.5, 10.5, 29.0], "elements": "Si O O Si Si Si Si O O Si Si O Si O O O O O O Si O O Si O O O O Si O Si O Si O O O O O O Si O O O Si O Si O Si Si O Si O Si Si O O Si O O O O O O O Si O Si O O O O O O O O O Hf Hf Hf O O O Hf O Hf O Hf O Hf Hf Hf O O O Hf O O Hf Hf O O Hf Hf O O O Hf O O Hf O O Hf O O O O O Hf Hf O O Hf O O Hf O O Hf Hf O O O O O O O O O O O Hf O O O O O O Al O Ce O O Ce Ce O O O O O O O O Ce Ce O Ce Al", "tags": "00011000001101010111011001100101111101110100111110001101111001001010101012121222221222212211211211212121112211121121212211221222211121121121112211111111111111111111111", "positions_angstrom": [[0.76, 0.581, 5.745], [4.452, 4.374, 7.911], [8.65, 3.185, 6.634], [3.78, 3.376, 12.017], [9.79, 4.858, 10.341], [4.683, 7.5, 6.444], [5.706, 1.906, 5.837], [0.191, 9.733, 6.451], [2.17, 0.05, 5.092], [8.631, 1.666, 6.045], [6.439, 7.298, 10.341], [7.256, 8.675, 10.466], [9.533, 9.768, 7.594], [7.454, 5.051, 13.779], [4.379, 6.017, 5.831], [0.424, 4.072, 11.105], [1.183, 1.844, 6.67], [1.123, 0.311, 10.769], [8.379, 4.7, 11.185], [4.813, 0.56, 12.499], [5.341, 3.475, 5.572], [5.998, 0.066, 9.269], [7.942, 5.684, 12.39], [3.704, 10.429, 7.347], [3.813, 7.754, 7.8], [4.841, 7.476, 10.234], [10.152, 6.478, 10.292], [9.352, 4.511, 7.238], [2.787, 3.875, 5.934], [10.3, 7.332, 11.663], [4.206, 8.718, 5.454], [0.534, 5.391, 15.225], [10.299, 9.775, 8.974], [5.522, 6.408, 14.968], [4.822, -0.012, 14.01], [5.191, 8.694, 16.229], [7.197, 1.58, 5.294], [8.581, 0.388, 10.545], [3.244, 4.372, 9.062], [6.669, 6.57, 11.781], [8.646, 0.603, 7.287], [3.823, 3.759, 10.431], [1.56, 3.396, 6.881], [2.054, 3.38, 8.426], [3.469, 7.463, 9.345], [1.412, 6.781, 14.865], [1.882, 7.816, 13.668], [2.664, 10.329, 10.435], [2.628, 8.771, 9.868], [7.62, 7.162, 7.593], [9.89, 1.242, 5.051], [4.726, 0.668, 8.377], [7.046, 10.268, 10.494], [2.394, 2.8, 12.519], [8.622, 8.436, 7.59], [10.107, 10.183, 10.507], [7.081, 6.619, 9.032], [3.552, 0.887, 9.523], [4.871, 2.16, 12.342], [9.582, 4.357, 8.834], [0.354, 4.46, 6.602], [9.977, 8.91, 11.486], [4.675, 0.869, 5.117], [4.265, 4.461, 6.286], [6.777, 4.693, 16.375], [3.661, 10.243, 5.722], [2.822, 5.953, 9.366], [8.454, 5.859, 7.009], [1.295, 7.206, 12.279], [5.608, 1.663, 7.454], [6.245, 10.521, 11.894], [6.298, 7.531, 6.706], [10.252, 5.121, 20.29], [6.694, 1.596, 23.916], [10.263, 8.645, 20.289], [5.256, 1.595, 22.39], [6.1, 1.67, 18.324], [10.512, 5.09, 22.386], [6.369, 10.344, 22.104], [9.139, 5.089, 23.854], [3.843, 6.85, 21.911], [10.506, 1.594, 22.388], [4.989, 3.479, 18.317], [5.254, 8.596, 22.396], [3.841, 10.348, 21.908], [7.842, 10.343, 23.488], [9.101, 3.335, 21.903], [3.705, 6.8, 19.809], [7.844, 6.843, 23.489], [7.845, 3.34, 23.486], [9.672, 1.45, 16.374], [7.479, 6.992, 17.56], [3.883, 8.6, 23.868], [1.045, 5.065, 18.612], [7.796, 5.249, 19.736], [9.095, 6.845, 21.904], [3.698, 10.192, 19.85], [8.878, 10.312, 19.788], [1.442, 8.595, 23.916], [10.4, 6.916, 18.351], [2.592, 6.845, 23.493], [8.841, 3.262, 19.759], [6.378, 3.343, 22.095], [10.155, 1.554, 20.133], [2.177, 3.185, 18.657], [3.727, 3.522, 19.832], [1.128, 3.342, 22.095], [6.7, 5.091, 23.916], [7.702, 6.352, 15.585], [9.367, 9.643, 15.243], [5.011, 6.75, 18.187], [2.594, 3.343, 23.49], [7.462, 10.319, 17.689], [4.944, 10.285, 18.284], [1.121, 6.845, 22.102], [5.055, 8.546, 20.149], [1.119, 10.346, 22.102], [8.991, 6.916, 19.752], [2.59, 10.346, 23.492], [9.135, 8.595, 23.859], [7.72, 8.563, 19.67], [6.209, 8.562, 18.19], [3.885, 1.595, 23.865], [3.85, 3.341, 21.907], [6.375, 5.021, 18.344], [6.37, 6.846, 22.105], [1.448, 5.092, 23.916], [10.506, 8.596, 22.388], [5.261, 5.092, 22.392], [10.104, 3.575, 18.28], [5.318, 1.628, 16.43], [10.075, 9.97, 18.07], [9.091, 10.346, 21.902], [5.07, 5.135, 20.249], [2.386, 6.716, 18.212], [6.695, 8.594, 23.919], [2.15, 0.168, 18.726], [4.691, 1.601, 20.137], [1.442, 1.598, 23.917], [7.478, 8.024, 14.463], [1.211, 8.581, 18.438], [9.559, 5.905, 15.593], [3.888, 5.094, 23.861], [9.135, 1.59, 23.861], [1.486, 9.341, 13.852], [7.433, 3.2, 18.317], [3.49, 7.704, 13.887], [8.932, 10.38, 16.722], [1.952, 1.14, 15.932], [0.205, 0.503, 14.383], [10.291, 1.871, 12.953], [7.574, 1.344, 19.893], [5.639, 8.224, 13.802], [5.406, 4.073, 14.762], [3.882, 4.717, 15.958], [1.268, 4.916, 16.583], [4.383, 4.558, 12.944], [9.191, 6.701, 12.67], [0.567, 4.377, 14.01], [2.509, 5.167, 20.129], [3.557, 10.309, 11.796], [2.51, 8.495, 19.996], [0.804, 1.747, 17.748], [3.502, 6.769, 16.205], [2.421, 8.807, 16.792], [3.843, 0.045, 16.14], [0.74, 3.327, 12.636]]}, "run_times": ["melt and quench of 2 cells with the learned potential PET-MAD, 64 runs (167 atoms): 2,063 to 5,557 s each on 4 vCPUs (AMD EPYC, Intel Xeon).", "r²SCAN relaxation, 128 runs (167 atoms): 404 to 10,695 s each on 16 vCPUs (AMD EPYC, Intel Xeon).", "HSE06 single point, 3 runs (167 atoms): 471 to 1,102 s each on 16 vCPUs (AMD EPYC, Intel Xeon)."]}